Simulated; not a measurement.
{"material": "amorphous HfMgO₃ on Ge₇Sn", "family": "amorphous insulators on silicon, germanium and other cubic channels", "design": {"channel": "Ge7Sn", "host": "Mg", "guest": "Hf", "share": 0.5, "nitrogen": 0}, "what": "one periodic stack of amorphous HfMgO₃ and Ge₇Sn(001), with two interfaces", "formula": "Hf28Mg28Sn12Ge76O100", "method": "A stack is periodic, with two abrupt interfaces on Ge₇Sn(001), and has no native oxide, interlayer, hydrogen or fixed charge. The insulator has just enough extra anions to take the electrons of the faces' cut bonds. The channel is an unstrained, ordered cell of eight atoms, and not a random alloy. The insulator was melted and quenched between the faces by the learned potential PET-MAD, with every mass set to 25 u, under restraints that keep the channel whole, its back bonds free of anions, the anions apart and the film unpolarised. Then r²SCAN relaxed it for up to about eight steps at one k-point, with the channel's inner planes held, and lined up the two sides by the potentials at their atoms. The insulator's edges are medians over 6 cells of the glass alone, which PET-MAD quenched and r²SCAN relaxed. They are from PBE0 with 1/ε∞ of exact exchange, in one snapshot of PET-MAD's zero-point and 300 K vibrations. The channel's edges are HSE06's at r²SCAN's lattice, with the valence edge raised as spin–orbit coupling raises r²SCAN's. The code is our DFT code, but for the channel's lattice and spin–orbit shift and the glass's ε∞, which are VASP's.", "check_against_measurements": {"summary": "This method failed its check, against internal photoemission from one group on 12 channels and photoemission from seven groups on silicon. Between channels, a change in the insulator's conduction edge over the channel's valence edge was 0.68 eV off (root mean square), where 0.5 was allowed and predicting no change gives 0.70. A change of insulator was 0.69 eV off for electrons, against 0.64, and 0.87 for holes, against 0.92. Without silica, both were about twice as far off as predicting no change. Against internal photoemission, the conduction edges of insulators other than silica lay 0.5 eV too low on silicon, on average, and 0.5 eV too high on germanium. Barriers for holes were 0.7 eV too high on average, and Al₂O₃'s and HfO₂'s on silicon 0.9 to 2.3 eV too high. Nine of the alloy channels weren't compared, SiGe among them. The channel's gap, which the barrier for electrons subtracts, is unchecked, as are the density, the permittivity and the bonds.", "properties": {}}, "caveats": ["The potential feels no long-range field, and it sets where the ions near the interface end up, and so the interface's dipole. Melting eight pairs again in r²SCAN moved their mean barriers by up to 0.7 eV, and the standard errors leave that out.", "A stack has a gap if r²SCAN gives it over 0.3 eV at its one k-point. The others are averaged in, and the mean is unsound if they are the majority.", "By our own rule, a cell is partly crystallised if its cations' strongest Bragg peak is over half a perfect crystal's. Glassy ones have 0.15 to 0.4 of it, and some lie between.", "The hybrid's gaps of these glasses can miss those of real films by about 2 eV either way. Silica's is 9.9 eV against a measured 8.9 (Afanas'ev and Stesmans, 2000)."], "caution": "Some of these results are doubtful; see the notes after them.", "this_stack": {"electron_barrier_ev": 4.038, "hole_barrier_ev": 2.109, "r2scan_gap_at_one_k_point_ev": 0.381}, "mean_of_all_stacks": {"electron_barrier_ev": 3.295, "hole_barrier_ev": 2.852, "percent_with_a_gap": 80.0}, "partly_crystallised": false, "strongest_bragg_peak_of_the_cations": 0.236, "mean_atom_of_the_channel_faces": {"bonds_to_insulator_anions": 1.938, "bonds_to_insulator_cations": 0.125, "bonds_along_the_face": 0.0, "share_with_under_four_bonds": 0.062}, "largest_force_left_ev_angstrom": 0.307, "quench_ps": 14.7, "structure_from_learned_potential": {"lattice_angstrom": [[11.592, 0.0, 0.0], [0.0, 11.592, 0.0], [0.0, 0.0, 32.123]], "sites_fractional": [["Ge", 0.0083, 0.9804, 0.4422], ["Ge", 0.2762, 0.2933, 0.4567], ["Ge", 0.0234, 0.4819, 0.46], ["Ge", 0.2821, 0.7979, 0.4529], ["Ge", 0.5416, 0.0193, 0.451], ["Ge", 0.7284, 0.2517, 0.4591], ["Ge", 0.5017, 0.4942, 0.468], ["Ge", 0.7815, 0.7941, 0.4508], ["Ge", 0.1422, 0.3877, 0.4059], ["Sn", 0.3785, 0.1287, 0.4111], ["Ge", 0.1334, 0.8613, 0.4013], ["Sn", 0.4056, 0.6351, 0.4107], ["Ge", 0.6149, 0.3845, 0.411], ["Sn", 0.8823, 0.147, 0.4113], ["Ge", 0.6456, 0.8914, 0.4023], ["Sn", 0.8874, 0.6201, 0.4141], ["Ge", 0.0137, 0.2636, 0.362], ["Ge", 0.2497, 1.0, 0.3614], ["Ge", 0.9995, 0.7459, 0.3601], ["Ge", 0.2606, 0.5126, 0.362], ["Ge", 0.5057, 0.2555, 0.3621], ["Ge", 0.7638, 0.0149, 0.3594], ["Ge", 0.5174, 0.7652, 0.3601], ["Ge", 0.7477, 0.4991, 0.3651], ["Ge", 0.125, 0.125, 0.3172], ["Ge", 0.375, 0.375, 0.3172], ["Ge", 0.125, 0.625, 0.3172], ["Ge", 0.375, 0.875, 0.3172], ["Ge", 0.625, 0.125, 0.3172], ["Ge", 0.875, 0.375, 0.3172], ["Ge", 0.625, 0.625, 0.3172], ["Ge", 0.875, 0.875, 0.3172], ["Ge", 0.0041, 0.9959, 0.2736], ["Ge", 0.2459, 0.2541, 0.2736], ["Ge", 0.0041, 0.4959, 0.2736], ["Ge", 0.2459, 0.7541, 0.2736], ["Ge", 0.5041, 0.9959, 0.2736], ["Ge", 0.7459, 0.2541, 0.2736], ["Ge", 0.5041, 0.4959, 0.2736], ["Ge", 0.7459, 0.7541, 0.2736], ["Ge", 0.125, 0.375, 0.227], ["Sn", 0.375, 0.125, 0.227], ["Ge", 0.125, 0.875, 0.227], ["Sn", 0.375, 0.625, 0.227], ["Ge", 0.625, 0.375, 0.227], ["Sn", 0.875, 0.125, 0.227], ["Ge", 0.625, 0.875, 0.227], ["Sn", 0.875, 0.625, 0.227], ["Ge", 0.0041, 0.2541, 0.1804], ["Ge", 0.2459, 0.9959, 0.1804], ["Ge", 0.0041, 0.7541, 0.1804], ["Ge", 0.2459, 0.4959, 0.1804], ["Ge", 0.5041, 0.2541, 0.1804], ["Ge", 0.7459, 0.9959, 0.1804], ["Ge", 0.5041, 0.7541, 0.1804], ["Ge", 0.7459, 0.4959, 0.1804], ["Ge", 0.125, 0.125, 0.1368], ["Ge", 0.375, 0.375, 0.1368], ["Ge", 0.125, 0.625, 0.1368], ["Ge", 0.375, 0.875, 0.1368], ["Ge", 0.625, 0.125, 0.1368], ["Ge", 0.875, 0.375, 0.1368], ["Ge", 0.625, 0.625, 0.1368], ["Ge", 0.875, 0.875, 0.1368], ["Ge", 0.9976, 0.9958, 0.0897], ["Ge", 0.2453, 0.2584, 0.0937], ["Ge", 0.0092, 0.4892, 0.0906], ["Ge", 0.2413, 0.7585, 0.0923], ["Ge", 0.5059, 0.9904, 0.0948], ["Ge", 0.7448, 0.2543, 0.0898], ["Ge", 0.5006, 0.4888, 0.0908], ["Ge", 0.7498, 0.7522, 0.0938], ["Ge", 0.1424, 0.377, 0.0414], ["Sn", 0.3635, 0.1117, 0.0521], ["Ge", 0.1123, 0.8633, 0.0425], ["Sn", 0.3666, 0.6233, 0.0469], ["Ge", 0.6055, 0.3554, 0.0407], ["Sn", 0.8709, 0.1268, 0.0398], ["Ge", 0.6267, 0.8715, 0.0492], ["Sn", 0.8635, 0.6096, 0.0472], ["Ge", 0.0369, 0.2355, 0.9973], ["Ge", 0.2216, 0.0085, 0.0006], ["Ge", 0.0065, 0.7146, 0.9976], ["Ge", 0.2353, 0.5306, 0.9875], ["Ge", 0.4874, 0.2047, 0.994], ["Ge", 0.7016, 0.0162, 0.9996], ["Ge", 0.5227, 0.7324, 0.0055], ["Ge", 0.7055, 0.5078, 0.0009], ["O", 0.2955, 0.3765, 0.7794], ["O", 0.8498, 0.1378, 0.6137], ["O", 0.1069, 0.1152, 0.5649], ["O", 0.0504, 0.768, 0.7165], ["Hf", 0.1014, 0.6528, 0.6664], ["Mg", 0.8495, 0.8436, 0.9234], ["O", 0.893, 0.9914, 0.888], ["O", 0.8977, 0.3927, 0.6803], ["O", 0.9239, 0.2584, 0.8715], ["O", 0.4997, 0.6779, 0.6464], ["O", 0.6099, 0.6188, 0.9839], ["O", 0.0995, 0.7115, 0.8785], ["Hf", 0.7404, 0.061, 0.8998], ["O", 0.8163, 0.4169, 0.8078], ["O", 0.1174, 0.4539, 0.865], ["O", 0.9641, 0.9368, 0.579], ["O", 0.4455, 0.4189, 0.7167], ["O", 0.7075, 0.3893, 0.8765], ["Mg", 0.8468, 0.8992, 0.7966], ["O", 0.7519, 0.2778, 0.5123], ["O", 0.8498, 0.5533, 0.7392], ["Hf", 0.7275, 0.1775, 0.5665], ["O", 0.9081, 0.6873, 0.6626], ["O", 0.5179, 0.718, 0.8032], ["Hf", 0.0805, 0.8394, 0.8382], ["O", 0.7179, 0.7752, 0.4999], ["Hf", 0.2244, 0.047, 0.5251], ["O", 0.0391, 0.7093, 0.597], ["O", 0.2818, 0.8428, 0.725], ["O", 0.1416, 0.1289, 0.9755], ["Hf", 0.5934, 0.7822, 0.8604], ["Mg", 0.0672, 0.6218, 0.766], ["O", 0.6698, 0.502, 0.6574], ["O", 0.2164, 0.7856, 0.6474], ["Mg", 0.46, 0.9299, 0.926], ["O", 0.9615, 0.747, 0.8033], ["Mg", 0.2917, 0.4934, 0.6165], ["Mg", 0.5137, 0.5372, 0.6808], ["O", 0.5471, 0.6028, 0.8829], ["O", 0.07, 0.0119, 0.4913], ["O", 0.7554, 0.1954, 0.9369], ["O", 0.1521, 0.9765, 0.8723], ["Mg", 0.0695, 0.3826, 0.6813], ["O", 0.9085, 0.5187, 0.8936], ["Hf", 0.6538, 0.912, 0.5447], ["O", 0.5316, 0.9467, 0.4989], ["Mg", 0.1561, 0.9076, 0.6903], ["Hf", 0.0371, 0.1144, 0.8623], ["O", 0.4249, 0.8074, 0.8816], ["O", 0.2283, 0.8252, 0.8125], ["O", 0.1518, 0.0621, 0.7236], ["Hf", 0.7242, 0.5682, 0.8918], ["Hf", 0.052, 0.5408, 0.5703], ["O", 0.3563, 0.1186, 0.5582], ["Hf", 0.6861, 0.3055, 0.818], ["O", 0.7794, 0.3469, 0.589], ["O", 0.5599, 0.4101, 0.795], ["O", 0.2707, 0.5616, 0.9342], ["O", 0.6389, 0.0355, 0.5892], ["O", 0.1934, 0.0333, 0.644], ["Mg", 0.822, 0.5431, 0.6798], ["Hf", 0.629, 0.4346, 0.6032], ["O", 0.9193, 0.3846, 0.4752], ["O", 0.2707, 0.3593, 0.5766], ["O", 0.1051, 0.5357, 0.7134], ["Hf", 0.8989, 0.8114, 0.614], ["Hf", 0.2889, 0.1324, 0.9182], ["O", 0.0825, 0.5027, 0.6314], ["Mg", 0.1389, 0.28, 0.5539], ["Mg", 0.8659, 0.3949, 0.5343], ["O", 0.2665, 0.9089, 0.5628], ["O", 0.389, 0.1547, 0.7254], ["O", 0.7617, 0.2532, 0.7617], ["Mg", 0.4114, 0.6651, 0.916], ["Mg", 0.7269, 0.0267, 0.6412], ["O", 0.5715, 0.0798, 0.976], ["O", 0.3046, 0.9851, 0.9544], ["O", 0.7758, 0.042, 0.5275], ["O", 0.3961, 0.2348, 0.9512], ["O", 0.6358, 0.5705, 0.5679], ["Hf", 0.0344, 0.0663, 0.6203], ["O", 0.7836, 0.8775, 0.6582], ["Mg", 0.7586, 0.6529, 0.5401], ["Mg", 0.6167, 0.8345, 0.7667], ["O", 0.369, 0.1733, 0.641], ["O", 0.0659, 0.2232, 0.6471], ["Mg", 0.9131, 0.3064, 0.626], ["Hf", 0.2394, 0.1773, 0.6838], ["O", 0.3023, 0.7186, 0.4998], ["Hf", 0.4953, 0.0159, 0.7083], ["Hf", 0.8903, 0.8377, 0.7067], ["Hf", 0.0808, 0.5679, 0.9063], ["O", 0.4647, 0.784, 0.9595], ["O", 0.729, 0.7421, 0.9017], ["O", 0.5179, 0.1996, 0.8053], ["O", 0.7019, 0.1396, 0.8456], ["Hf", 0.3827, 0.7656, 0.6778], ["O", 0.4242, 0.9352, 0.6572], ["O", 0.8983, 0.8896, 0.4676], ["O", 0.8813, 0.0025, 0.7394], ["O", 0.2415, 0.6239, 0.7733], ["O", 0.3947, 0.0593, 0.8792], ["O", 0.7536, 0.9506, 0.9544], ["O", 0.6383, 0.0842, 0.686], ["Hf", 0.5531, 0.0383, 0.8234], ["O", 0.4319, 0.9286, 0.805], ["O", 0.0277, 0.4482, 0.7871], ["O", 0.4575, 0.4254, 0.6194], ["O", 0.2296, 0.5998, 0.5715], ["O", 0.5002, 0.8448, 0.7242], ["O", 0.6087, 0.0187, 0.7623], ["O", 0.7774, 0.79, 0.751], ["O", 0.9909, 0.9901, 0.8123], ["O", 0.9656, 0.758, 0.9491], ["Hf", 0.8904, 0.3862, 0.7508], ["Hf", 0.4054, 0.2628, 0.5917], ["O", 0.6162, 0.1464, 0.4644], ["Hf", 0.3571, 0.7653, 0.7724], ["O", 0.2091, 0.2218, 0.4987], ["O", 0.7143, 0.6249, 0.8321], ["O", 0.3536, 0.42, 0.4787], ["Hf", 0.2857, 0.5086, 0.7274], ["O", 0.2305, 0.3443, 0.6936], ["O", 0.2804, 0.5874, 0.668], ["O", 0.52, 0.8192, 0.5646], ["Mg", 0.9538, 0.4229, 0.8428], ["Mg", 0.5924, 0.71, 0.6007], ["Mg", 0.3198, 0.9227, 0.8518], ["O", 0.0903, 0.5894, 0.9775], ["O", 0.5757, 0.2682, 0.5765], ["O", 0.1628, 0.2057, 0.8894], ["O", 0.9779, 0.3191, 0.9575], ["O", 0.3025, 0.937, 0.4777], ["O", 0.9999, 0.2543, 0.7342], ["O", 0.0901, 0.1942, 0.8099], ["Mg", 0.2003, 0.7666, 0.5864], ["Mg", 0.3974, 0.8502, 0.5266], ["O", 0.8944, 0.5641, 0.5452], ["O", 0.1106, 0.5193, 0.504], ["O", 0.7526, 0.4707, 0.9507], ["Hf", 0.4388, 0.3048, 0.7622], ["Hf", 0.0257, 0.1058, 0.76], ["Mg", 0.2739, 0.5545, 0.5152], ["Mg", 0.7354, 0.1047, 0.7361], ["Mg", 0.9292, 0.9815, 0.5239], ["Hf", 0.8392, 0.3317, 0.9192], ["O", 0.6864, 0.8882, 0.8211], ["O", 0.9956, 0.9246, 0.6589], ["O", 0.4148, 0.641, 0.7261], ["O", 0.7516, 0.7867, 0.5801], ["Mg", 0.82, 0.6495, 0.7864], ["O", 0.0057, 0.3684, 0.5688], ["Mg", 0.3386, 0.0093, 0.6118], ["Mg", 0.5576, 0.561, 0.8189], ["Mg", 0.1585, 0.3603, 0.8139], ["O", 0.5978, 0.9592, 0.8874]]}, "structure_after_r2scan": {"lattice_angstrom": [[11.592, 0.0, 0.0], [0.0, 11.592, 0.0], [0.0, 0.0, 32.123]], "sites_fractional": [["Ge", 0.0012, 0.9723, 0.4427], ["Ge", 0.265, 0.287, 0.4575], ["Ge", 0.0126, 0.4732, 0.4602], ["Ge", 0.2736, 0.7916, 0.4528], ["Ge", 0.5353, 0.0121, 0.4515], ["Ge", 0.725, 0.245, 0.4588], ["Ge", 0.4938, 0.4832, 0.4696], ["Ge", 0.7726, 0.7887, 0.4506], ["Ge", 0.1368, 0.3851, 0.4055], ["Sn", 0.3741, 0.1266, 0.4121], ["Ge", 0.1287, 0.8598, 0.4001], ["Sn", 0.4018, 0.6294, 0.4109], ["Ge", 0.611, 0.3812, 0.4102], ["Sn", 0.8811, 0.1426, 0.4111], ["Ge", 0.6393, 0.8864, 0.4017], ["Sn", 0.882, 0.6162, 0.414], ["Ge", 0.0117, 0.2615, 0.3616], ["Ge", 0.2484, 0.999, 0.3616], ["Ge", 0.9965, 0.7424, 0.3603], ["Ge", 0.258, 0.5102, 0.3623], ["Ge", 0.5034, 0.2522, 0.3624], ["Ge", 0.7594, 0.0111, 0.3602], ["Ge", 0.5124, 0.7602, 0.3601], ["Ge", 0.7446, 0.4949, 0.3645], ["Ge", 0.125, 0.125, 0.3172], ["Ge", 0.375, 0.375, 0.3172], ["Ge", 0.125, 0.625, 0.3172], ["Ge", 0.375, 0.875, 0.3172], ["Ge", 0.625, 0.125, 0.3172], ["Ge", 0.875, 0.375, 0.3172], ["Ge", 0.625, 0.625, 0.3172], ["Ge", 0.875, 0.875, 0.3172], ["Ge", 0.0041, 0.9959, 0.2736], ["Ge", 0.2459, 0.2541, 0.2736], ["Ge", 0.0041, 0.4959, 0.2736], ["Ge", 0.2459, 0.7541, 0.2736], ["Ge", 0.5041, 0.9959, 0.2736], ["Ge", 0.7459, 0.2541, 0.2736], ["Ge", 0.5041, 0.4959, 0.2736], ["Ge", 0.7459, 0.7541, 0.2736], ["Ge", 0.125, 0.375, 0.227], ["Sn", 0.375, 0.125, 0.227], ["Ge", 0.125, 0.875, 0.227], ["Sn", 0.375, 0.625, 0.227], ["Ge", 0.625, 0.375, 0.227], ["Sn", 0.875, 0.125, 0.227], ["Ge", 0.625, 0.875, 0.227], ["Sn", 0.875, 0.625, 0.227], ["Ge", 0.0041, 0.2541, 0.1804], ["Ge", 0.2459, 0.9959, 0.1804], ["Ge", 0.0041, 0.7541, 0.1804], ["Ge", 0.2459, 0.4959, 0.1804], ["Ge", 0.5041, 0.2541, 0.1804], ["Ge", 0.7459, 0.9959, 0.1804], ["Ge", 0.5041, 0.7541, 0.1804], ["Ge", 0.7459, 0.4959, 0.1804], ["Ge", 0.125, 0.125, 0.1368], ["Ge", 0.375, 0.375, 0.1368], ["Ge", 0.125, 0.625, 0.1368], ["Ge", 0.375, 0.875, 0.1368], ["Ge", 0.625, 0.125, 0.1368], ["Ge", 0.875, 0.375, 0.1368], ["Ge", 0.625, 0.625, 0.1368], ["Ge", 0.875, 0.875, 0.1368], ["Ge", 0.9959, 0.9964, 0.0907], ["Ge", 0.2428, 0.2617, 0.0948], ["Ge", 0.0062, 0.4928, 0.0916], ["Ge", 0.2429, 0.7576, 0.0939], ["Ge", 0.5046, 0.9918, 0.0957], ["Ge", 0.7455, 0.2538, 0.0903], ["Ge", 0.4983, 0.4895, 0.0911], ["Ge", 0.749, 0.7528, 0.0942], ["Ge", 0.1346, 0.3796, 0.0431], ["Sn", 0.3642, 0.1175, 0.0544], ["Ge", 0.1129, 0.8638, 0.0463], ["Sn", 0.365, 0.6247, 0.0468], ["Ge", 0.6076, 0.3586, 0.0424], ["Sn", 0.87, 0.1259, 0.0392], ["Ge", 0.6249, 0.8728, 0.0504], ["Sn", 0.8655, 0.6144, 0.0467], ["Ge", 0.033, 0.2404, 0.9987], ["Ge", 0.2202, 0.0113, 0.007], ["Ge", 0.007, 0.7259, 1.0], ["Ge", 0.2216, 0.5336, 0.991], ["Ge", 0.4867, 0.2104, 0.9976], ["Ge", 0.7005, 0.0147, 0.0006], ["Ge", 0.5214, 0.7334, 0.0066], ["Ge", 0.7081, 0.5088, 0.0028], ["O", 0.2857, 0.3544, 0.7769], ["O", 0.8419, 0.1241, 0.6131], ["O", 0.0993, 0.1044, 0.5653], ["O", 0.0398, 0.7597, 0.7147], ["Hf", 0.0932, 0.6423, 0.6675], ["Mg", 0.8367, 0.8366, 0.925], ["O", 0.8801, 0.9832, 0.8904], ["O", 0.8935, 0.3713, 0.6824], ["O", 0.9151, 0.2355, 0.8751], ["O", 0.49, 0.667, 0.6467], ["O", 0.6128, 0.6211, 0.9874], ["O", 0.0801, 0.6808, 0.8819], ["Hf", 0.7293, 0.0546, 0.9008], ["O", 0.8031, 0.385, 0.8105], ["O", 0.1118, 0.4271, 0.8607], ["O", 0.9556, 0.9248, 0.5783], ["O", 0.44, 0.4063, 0.7167], ["O", 0.6952, 0.3743, 0.8808], ["Mg", 0.8343, 0.8715, 0.7954], ["O", 0.7431, 0.2682, 0.5124], ["O", 0.8151, 0.5233, 0.7392], ["Hf", 0.7181, 0.1656, 0.5667], ["O", 0.899, 0.6694, 0.6621], ["O", 0.5067, 0.706, 0.8049], ["Hf", 0.0708, 0.8066, 0.839], ["O", 0.7091, 0.7657, 0.499], ["Hf", 0.2163, 0.0378, 0.5257], ["O", 0.0302, 0.6993, 0.5966], ["O", 0.2694, 0.8265, 0.7261], ["O", 0.1432, 0.1336, 0.982], ["Hf", 0.5832, 0.7719, 0.8622], ["Mg", 0.0603, 0.587, 0.7696], ["O", 0.6626, 0.489, 0.656], ["O", 0.2095, 0.7737, 0.6477], ["Mg", 0.4452, 0.9192, 0.9254], ["O", 0.9574, 0.708, 0.8029], ["Mg", 0.2892, 0.4879, 0.6148], ["Mg", 0.5084, 0.526, 0.6811], ["O", 0.5387, 0.5924, 0.8857], ["O", 0.0608, 0.0035, 0.4917], ["O", 0.7529, 0.1833, 0.9408], ["O", 0.1339, 0.9446, 0.8729], ["Mg", 0.0642, 0.3783, 0.6782], ["O", 0.9036, 0.4915, 0.8933], ["Hf", 0.646, 0.9008, 0.5453], ["O", 0.5244, 0.9391, 0.4991], ["Mg", 0.1447, 0.8951, 0.6904], ["Hf", 0.0262, 0.0852, 0.8645], ["O", 0.4128, 0.794, 0.8831], ["O", 0.2211, 0.7994, 0.8153], ["O", 0.1359, 0.0541, 0.7232], ["Hf", 0.7144, 0.5531, 0.8917], ["Hf", 0.0429, 0.5316, 0.5704], ["O", 0.3483, 0.1112, 0.5565], ["Hf", 0.6598, 0.293, 0.8206], ["O", 0.771, 0.334, 0.5893], ["O", 0.5307, 0.3982, 0.802], ["O", 0.2615, 0.5383, 0.9374], ["O", 0.6315, 0.0231, 0.5898], ["O", 0.1842, 0.0192, 0.6445], ["Mg", 0.8147, 0.5235, 0.6794], ["Hf", 0.6208, 0.4227, 0.6023], ["O", 0.9088, 0.3748, 0.4745], ["O", 0.2618, 0.3521, 0.5756], ["O", 0.0962, 0.5245, 0.7137], ["Hf", 0.8912, 0.7999, 0.6139], ["Hf", 0.2835, 0.13, 0.9245], ["O", 0.0688, 0.4937, 0.6312], ["Mg", 0.1295, 0.2694, 0.5546], ["Mg", 0.8572, 0.3847, 0.5346], ["O", 0.2587, 0.8998, 0.563], ["O", 0.3825, 0.1395, 0.7242], ["O", 0.6972, 0.2583, 0.7593], ["Mg", 0.4014, 0.6528, 0.9176], ["Mg", 0.7211, 0.0126, 0.6417], ["O", 0.5697, 0.0847, 0.9828], ["O", 0.2988, 0.9831, 0.9608], ["O", 0.7646, 0.0317, 0.5266], ["O", 0.397, 0.2375, 0.9545], ["O", 0.6282, 0.5597, 0.5676], ["Hf", 0.0255, 0.0534, 0.6207], ["O", 0.77, 0.859, 0.6577], ["Mg", 0.7502, 0.643, 0.5395], ["Mg", 0.6083, 0.8136, 0.7665], ["O", 0.3569, 0.1648, 0.6393], ["O", 0.0548, 0.21, 0.648], ["Mg", 0.9031, 0.2902, 0.6267], ["Hf", 0.2324, 0.1627, 0.6844], ["O", 0.2946, 0.7095, 0.4987], ["Hf", 0.4949, 0.0059, 0.7088], ["Hf", 0.8752, 0.8155, 0.7062], ["Hf", 0.0758, 0.5306, 0.9049], ["O", 0.4572, 0.7759, 0.9604], ["O", 0.7245, 0.7283, 0.902], ["O", 0.4983, 0.1822, 0.8077], ["O", 0.6889, 0.1295, 0.8466], ["Hf", 0.3757, 0.7578, 0.6786], ["O", 0.4173, 0.927, 0.6583], ["O", 0.8898, 0.8826, 0.4668], ["O", 0.8682, 0.9662, 0.7419], ["O", 0.2353, 0.6013, 0.7746], ["O", 0.3745, 0.0424, 0.8861], ["O", 0.7332, 0.9416, 0.955], ["O", 0.6366, 0.0753, 0.6864], ["Hf", 0.5486, 0.023, 0.821], ["O", 0.4208, 0.918, 0.8072], ["O", 0.0101, 0.4092, 0.7825], ["O", 0.4497, 0.4148, 0.6183], ["O", 0.2204, 0.5917, 0.5708], ["O", 0.4898, 0.8344, 0.7254], ["O", 0.6078, 0.0046, 0.7622], ["O", 0.7662, 0.7616, 0.7513], ["O", 0.978, 0.955, 0.8138], ["O", 0.9642, 0.8005, 0.9577], ["Hf", 0.8568, 0.3584, 0.7507], ["Hf", 0.3961, 0.2547, 0.5907], ["O", 0.6146, 0.1379, 0.461], ["Hf", 0.3464, 0.7487, 0.7731], ["O", 0.1967, 0.2145, 0.4984], ["O", 0.704, 0.6022, 0.8326], ["O", 0.3458, 0.4106, 0.4789], ["Hf", 0.2797, 0.493, 0.7268], ["O", 0.2165, 0.3277, 0.6956], ["O", 0.2703, 0.572, 0.6679], ["O", 0.5118, 0.8079, 0.5643], ["Mg", 0.9455, 0.3897, 0.8411], ["Mg", 0.5844, 0.6987, 0.6011], ["Mg", 0.3056, 0.9104, 0.8532], ["O", 0.0826, 0.5983, 0.9782], ["O", 0.5665, 0.2559, 0.5757], ["O", 0.147, 0.1748, 0.8948], ["O", 0.9811, 0.3253, 0.9577], ["O", 0.2945, 0.929, 0.4777], ["O", 0.9076, 0.1884, 0.7414], ["O", 0.0734, 0.1659, 0.8107], ["Mg", 0.1899, 0.7585, 0.587], ["Mg", 0.3894, 0.8423, 0.5265], ["O", 0.8859, 0.554, 0.5441], ["O", 0.1016, 0.5106, 0.5031], ["O", 0.7501, 0.4652, 0.953], ["Hf", 0.4336, 0.2902, 0.762], ["Hf", 0.0085, 0.0695, 0.7627], ["Mg", 0.2634, 0.5464, 0.5147], ["Mg", 0.7393, 0.1024, 0.7366], ["Mg", 0.9192, 0.974, 0.5241], ["Hf", 0.8329, 0.3201, 0.9199], ["O", 0.6779, 0.8686, 0.8214], ["O", 0.9812, 0.912, 0.6578], ["O", 0.4066, 0.6291, 0.7262], ["O", 0.7439, 0.7766, 0.5791], ["Mg", 0.8076, 0.6237, 0.7859], ["O", 0.9971, 0.3587, 0.5684], ["Mg", 0.3306, 0.0004, 0.6125], ["Mg", 0.541, 0.5503, 0.8215], ["Mg", 0.1466, 0.3298, 0.8086], ["O", 0.5876, 0.9482, 0.8874]]}, "definitions": "The barrier for holes is the channel's valence edge less the insulator's, and that for electrons is the insulator's conduction edge less the channel's. By our own rule, the glass's valence edge passes over one filled level for every 20 anions, which in oxides usually puts it 0.2 to 0.7 eV under the highest, and with nitrogen can put it further. Its conduction edge passes over up to as many empty levels that are spread over fewer than ten atoms.", "notes_on_the_results": {"caveats": ["The channel has next to no gap in this calculation, and any that the real one has would lower the barrier for electrons."]}, "run_times": ["r²SCAN and HSE06 on the channel's crystal in our DFT code (8 atoms): 55 s on 16 vCPUs (Intel Xeon).", "melt, quench and vibrations of the glass with PET-MAD, 6 runs (110 atoms): 1,648 to 2,528 s each on 4 vCPUs (AMD EPYC).", "r²SCAN relaxation of the glass in our DFT code, 6 runs (110 atoms): 123 to 495 s each on 16 vCPUs (AMD EPYC, Intel Xeon).", "levels of the glass in our DFT code, once with HSE06 and twice with dielectric-dependent PBE0, 6 runs (110 atoms): 381 to 506 s each on 16 vCPUs (AMD EPYC).", "melt and quench of the insulator on the channel with PET-MAD, 10 runs (244 atoms): 946 to 1,905 s each on 16 vCPUs (AMD EPYC, Intel Xeon).", "r²SCAN relaxation of the stack in our DFT code, 10 runs (244 atoms): 389 to 676 s each on 16 vCPUs (AMD EPYC, Intel Xeon)."]}